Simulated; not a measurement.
{"film": "amorphous Ga₂O₃", "guest": "Co", "charge": "+2", "method": "Plane-wave PAW DFT in our DFT code, at Γ, in fixed periodic cells with one added atom of the guest. Many starts were proposed by a learned potential, and r²SCAN found every structure here, with a cutoff of 330 eV, coarse grids and a held total spin. Energies are single points at those structures, with a free spin and the program's search for lower electronic states, in r²SCAN, r²SCAN+rVV10 and PBEsol at 570 eV, and in HSE06 and DD-PBE0 at 510 eV. (The cutoffs are smooth, and the program's warnings quote their upper ends, 10% higher.) Another method may prefer another site, spin or path than r²SCAN's. DD-PBE0 is PBE0 with 1/ε∞ of exact exchange, here 0.29. A full shell with a wide gap was tested for a magnetic state only in r²SCAN. There is no spin–orbit coupling, and no thermal or zero-point term. A cell's highest filled and lowest empty Kohn–Sham levels are given where they lie at the guest, shifted for its images, which can put them outside the gap.", "cells": "The film is modelled by 6 periodic cells, with no surface, which were chosen from 8 for a low energy and a wide gap. First the learned potential PET-MAD-S 1.6 quenched them from the melt at a median rate of about 50 K/ps, with springs to keep hot anions from pairing. r²SCAN, in an earlier build of our DFT code, then aged each by keeping whichever of over 100 local disturbances lowered it, and r²SCAN+rVV10 relaxed it to zero stress. This record uses 2 of them.", "check_against_measurements": "This film and charge haven't been checked. In the method's main check, which it missed, singly charged ions' barriers in SiO₂ and As₂Se₃ were about a quarter too low. Six looser comparisons were from 56% too low to 31% too high, and four disputed or doubtful measurements were missed by factors of 2 to 9.", "known_errors": "Cells' barriers scatter by a median 21% of their mean. A missed chain leaves a barrier too high, and a missed site too low. Searched twice as hard from another seed, 11 barriers under 2.8 eV moved by a mean of 7% (37% at worst). Higher ones are usually too high: 11 moved by a mean of 12% (39% at worst), mostly downwards. The RPA, at r²SCAN's structures, differed from 113 full shells' barriers by a mean of 4%, and VASP's r²SCAN from 14 barriers by 1%. In cells four times as large, 9 barriers at charge +1 moved by a mean of 1.4%, and 3 other saddles weren't found again. Real films have rarer and deeper traps, and other defects, than a few small cells do.", "film_alone": {"atoms_in_a_cell": {"Ga": 42, "O": 63}, "density_g_per_cm3": 5.33, "r²SCAN_permittivity_at_Γ_as_a_median_of_three_cells": {"static": 11.27, "optical": 3.47}, "gap_at_Γ_eV": {"r²SCAN": 2.6, "r²SCAN+rVV10": 2.55, "PBEsol": 1.95, "HSE06": 3.78, "DD-PBE0": 4.93}}, "definitions": "A cell's barrier is the highest top on the lowest chain of hops found that takes the guest from its lowest site to a site at least 10 Å away, and counts from the lowest site. The search, in r²SCAN, pulled the guest from the low sites in many directions, ran elastic bands between some of them, converged the saddles that mattered, and relaxed to both sides of each. The other methods were run only at the first site and r²SCAN's one or two highest tops, so they can miss their own highest. It's that atom's own barrier, with no field and no other defect. The charge is the whole cell's, and the barrier has no correction for its images. The film's strain energy is that of its atoms as they stand, with the guest taken away, over the untouched film. Its lasting change compares the last site with the first, each emptied and relaxed. Two of the film's atoms count as bonded up to 0.33 Å over their covalent radii's sum, unless both are Si, Ge, B or P and they share two or more N, O or C neighbours. A bond is listed as broken or made only if their distance also changes by over 0.5 Å, and a metal's contacts with metals, Si or Ge aren't listed.", "this_charge's_mean_energy_over_the_stablest_at_mid-gap_eV": {"r²SCAN": 0.0, "HSE06": 0.0}, "mean_barrier_eV": {"r²SCAN": 2.93, "r²SCAN+rVV10": 2.92, "PBEsol": 2.66, "HSE06": 3.1, "DD-PBE0": 3.17}, "methods_spread_percent_of_r²SCAN's": 17, "methods_agree_on_the_cells'_order": true, "rates": {"about": "log₁₀ of the rate a second of such a move, from each method's mean barrier, with an assumed prefactor of 10¹³ a second, no field, and the film and the charge unchanged. An error of 0.2 eV is 1.5 powers of ten at 400 °C.", "100 °C": {"r²SCAN": -26.6, "r²SCAN+rVV10": -26.4, "PBEsol": -22.9, "HSE06": -28.9, "DD-PBE0": -29.8, "r²SCAN's_slowest_and_fastest_cells": [-28.1, -25.2]}, "400 °C": {"r²SCAN": -8.9, "r²SCAN+rVV10": -8.9, "PBEsol": -6.9, "HSE06": -10.2, "DD-PBE0": -10.7, "r²SCAN's_slowest_and_fastest_cells": [-9.8, -8.2]}}, "by_cell": {"cell 1": {"search": "6 paths that a learned potential proposed, 229 pulls and 6 bands met 129 sites and 26 converged saddles, in 8,317 force calls, of which the last 4,656 gained little or nothing.", "barrier_eV": {"r²SCAN": 3.04, "r²SCAN+rVV10": 3.03, "PBEsol": 2.75, "HSE06": 3.29, "DD-PBE0": 3.38}, "r²SCAN": {"lowest_site": {"film's_bonds_changed": {"broken": {"Ga–O": 3}, "made": {"Ga–O": 2}}, "neighbours_Å": "O 1.92, O 1.98, O 2.03, O 2.09", "guest's_Bader_charge_e": 1.32, "cell's_moment_μB": 3.0, "guest's_Hirshfeld_moment_μB": 2.64, "highest_filled_level": {"over_the_film's_valence_edge_eV": 0.73, "share_on_the_guest": 0.84}, "film's_strain_energy_eV": 2.21, "atoms_within_3.6_Å_of_the_guest_xyz": "O -0.12 -0.05 -1.92; O 1.83 0.49 0.58; O -0.09 -1.62 1.22; O -0.59 1.20 1.60; Ga 1.82 -1.05 1.77; Ga 1.34 1.82 1.77; O -1.01 -2.77 -1.06; Ga -1.69 -0.59 -2.76; Ga 1.45 -0.51 -2.98; Ga -2.41 1.56 1.74; O 0.35 2.89 -1.72; O 1.35 0.29 3.09; Ga -0.60 0.17 3.33; Ga -2.00 -2.08 1.96; Ga -0.09 -3.47 0.53; O -3.38 0.95 0.23"}, "highest_top": {"distance_from_the_lowest_site_Å": 7.3, "film's_bonds_changed_since_then": {"broken": {"Ga–O": 6}, "made": {"Ga–O": 4}}, "neighbours_Å": "O 1.88, O 1.99, O 2.07, O 2.12, O 2.31, O 2.48, Ga 2.57", "guest's_Bader_charge_e": 1.25, "cell's_moment_μB": 3.0, "guest's_Hirshfeld_moment_μB": 2.54, "highest_filled_level": {"over_the_film's_valence_edge_eV": 0.44, "share_on_the_guest": 0.75}, "film's_strain_energy_eV": 4.24, "atoms_within_3.6_Å_of_the_guest_xyz": "O 1.26 0.85 -1.11; O -1.12 -0.89 1.38; O -0.99 1.81 0.21; O 0.24 -2.05 -0.50; O -1.62 -0.55 -1.54; O 2.08 -0.37 1.30; Ga 0.56 -1.24 2.13; Ga -0.12 0.05 -2.57; Ga -1.66 -1.97 -0.11; Ga 0.17 2.58 -1.01; Ga 2.50 1.43 0.46; Ga -2.64 1.48 0.86; O -0.48 1.81 -2.67; O 1.53 3.06 0.27; Ga 0.32 -2.82 -2.14"}, "hops": [{"top_eV": 2.78, "neighbours_at_the_top_Å": "O 1.91, O 1.94, O 1.96, O 2.42, Ga 2.55", "next_site_eV": 2.51, "neighbours_there_Å": "O 1.92, O 1.97, O 1.99, O 2.07, O 2.33, Ga 2.65", "guest_moves_Å": 4.5, "film's_largest_move_Å": 1.0, "lesser_sites_passed": 5}, {"top_eV": 3.01, "neighbours_at_the_top_Å": "O 1.89, O 1.90, O 1.92, O 2.15", "next_site_eV": 1.94, "neighbours_there_Å": "O 1.93, O 1.97, O 1.99, O 2.02, O 2.05, Ga 2.41", "guest_moves_Å": 2.1, "film's_largest_move_Å": 1.0}, {"top_eV": 2.86, "neighbours_at_the_top_Å": "O 1.93, O 1.98, O 2.17, O 2.39, O 2.41, Ga 2.47, Ga 2.54", "next_site_eV": 2.36, "neighbours_there_Å": "O 1.98, O 2.04, O 2.04, O 2.19, O 2.20, O 2.23", "guest_moves_Å": 2.5, "film's_largest_move_Å": 1.1, "lesser_sites_passed": 1}, {"top_eV": 3.04, "neighbours_at_the_top_Å": "O 1.88, O 1.99, O 2.07, O 2.12, O 2.31, O 2.48, Ga 2.57", "next_site_eV": 1.78, "neighbours_there_Å": "O 1.81, O 1.82, O 2.00", "guest_moves_Å": 3.4, "film's_largest_move_Å": 1.4, "lesser_sites_passed": 5}, {"top_eV": 2.22, "neighbours_at_the_top_Å": "O 1.82, O 1.84, O 2.05", "next_site_eV": 1.9, "neighbours_there_Å": "O 1.84, O 1.94, O 2.08, O 2.25", "guest_moves_Å": 0.4, "film's_largest_move_Å": 0.9}, {"top_eV": 2.23, "neighbours_at_the_top_Å": "O 1.95, O 2.10, O 2.28", "next_site_eV": 1.49, "neighbours_there_Å": "O 1.91, O 2.05, O 2.08, O 2.31", "guest_moves_Å": 2.0, "film's_largest_move_Å": 1.3, "lesser_sites_passed": 2}], "film's_bonds_changed_at_the_end": {"broken": {"Ga–O": 4}, "made": {"Ga–O": 2}}, "lasting_change_in_the_film_eV": -0.14}}, "cell 2": {"search": "6 paths that a learned potential proposed, 626 pulls and 20 bands met 245 sites and 67 converged saddles, in 21,861 force calls, of which the last 4,970 gained little or nothing. It had gone on from a lower site that was found after it first ended.", "barrier_eV": {"r²SCAN": 2.83, "r²SCAN+rVV10": 2.8, "PBEsol": 2.56, "HSE06": 2.91, "DD-PBE0": 2.96}, "r²SCAN": {"lowest_site": {"film's_bonds_changed": {"broken": {"Ga–O": 21}, "made": {"Ga–O": 18}}, "neighbours_Å": "O 1.91, O 1.93, O 2.07, O 2.17, O 2.27", "guest's_Bader_charge_e": 1.32, "cell's_moment_μB": 3.0, "guest's_Hirshfeld_moment_μB": 2.6, "highest_filled_level": {"over_the_film's_valence_edge_eV": 1.14, "share_on_the_guest": 0.82}, "film's_strain_energy_eV": 2.61, "atoms_within_3.6_Å_of_the_guest_xyz": "O -0.41 0.54 1.78; O 1.10 1.26 -0.97; O 1.61 -1.29 0.08; O -1.08 -1.77 0.67; O -1.30 0.78 -1.69; Ga 0.42 0.42 -2.60; Ga -0.93 -1.16 2.53; Ga 2.18 -1.24 1.80; Ga -0.76 2.35 1.89; Ga -0.67 -3.17 -0.42; Ga -1.32 2.65 -1.45; Ga 2.08 -2.08 -1.56; O -1.86 2.78 0.34; O 2.02 -0.58 -2.68; Ga 2.83 1.75 -1.11; O 0.87 -1.91 2.86"}, "highest_top": {"distance_from_the_lowest_site_Å": 6.6, "film's_bonds_changed_since_then": {"broken": {"Ga–O": 2}, "made": {"Ga–O": 2}}, "neighbours_Å": "O 1.90, O 1.98, O 2.13, O 2.15, O 2.46", "guest's_Bader_charge_e": 1.29, "cell's_moment_μB": 3.0, "guest's_Hirshfeld_moment_μB": 2.6, "highest_filled_level": {"over_the_film's_valence_edge_eV": 0.08, "share_on_the_guest": 0.78}, "film's_strain_energy_eV": 3.33, "atoms_within_3.6_Å_of_the_guest_xyz": "O -1.49 1.13 -0.32; O 0.78 -1.22 1.36; O 0.32 0.21 -2.09; O 2.14 0.19 0.06; O -1.82 -1.52 0.66; Ga 2.08 -1.72 -0.11; Ga -1.44 0.76 -2.16; Ga 1.78 0.42 2.00; Ga -0.60 -2.40 1.80; O -1.54 -1.49 -2.20; O 1.50 2.26 1.58; Ga 2.52 1.67 -0.96; O 1.09 2.55 -1.66; Ga 0.29 -1.45 -2.96; Ga -3.18 -0.28 1.07; Ga -2.18 2.52 0.70; O 2.11 -1.63 -2.14"}, "hops": [{"top_eV": 2.44, "neighbours_at_the_top_Å": "O 1.88, O 1.92, O 1.95, O 2.31", "next_site_eV": 2.07, "neighbours_there_Å": "O 1.88, O 1.92, O 1.97, O 2.05", "guest_moves_Å": 2.7, "film's_largest_move_Å": 1.5, "lesser_sites_passed": 2}, {"top_eV": 2.47, "neighbours_at_the_top_Å": "O 1.88, O 1.88, O 1.92", "next_site_eV": 2.24, "neighbours_there_Å": "O 1.96, O 1.96, O 1.98, O 2.11, O 2.45", "guest_moves_Å": 1.9, "film's_largest_move_Å": 0.7}, {"top_eV": 2.83, "neighbours_at_the_top_Å": "O 1.90, O 1.98, O 2.13, O 2.15, O 2.46", "next_site_eV": 1.3, "neighbours_there_Å": "O 1.92, O 1.95, O 2.00, O 2.06", "guest_moves_Å": 3.8, "film's_largest_move_Å": 1.8, "lesser_sites_passed": 4}, {"top_eV": 2.63, "neighbours_at_the_top_Å": "O 1.97, O 2.00, O 2.02, O 2.13, O 2.27", "next_site_eV": 1.65, "neighbours_there_Å": "O 1.91, O 2.02, O 2.11, O 2.12, O 2.25", "guest_moves_Å": 1.7, "film's_largest_move_Å": 1.5, "lesser_sites_passed": 3}, {"top_eV": 2.63, "top_is": "the highest point of a pull or a band, as no saddle converged", "neighbours_at_the_top_Å": "O 1.84, O 1.94, O 2.15, O 2.18, O 2.23, Ga 2.47", "next_site_eV": 1.82, "neighbours_there_Å": "O 1.91, O 1.93, O 1.98, O 1.98", "guest_moves_Å": 3.0, "film's_largest_move_Å": 1.2, "lesser_sites_passed": 2}, {"top_eV": 2.43, "neighbours_at_the_top_Å": "O 1.93, O 1.99, O 2.04, O 2.31, O 2.37, O 2.43", "next_site_eV": 2.08, "neighbours_there_Å": "O 1.94, O 1.95, O 2.02, O 2.15, O 2.39", "guest_moves_Å": 1.6, "film's_largest_move_Å": 0.8}], "film's_bonds_changed_at_the_end": {"broken": {"Ga–O": 14}, "made": {"Ga–O": 15}}, "lasting_change_in_the_film_eV": -1.33}}}, "doubts": ["Some of these results are doubtful; see the notes after them."], "notes_on_the_results": {"doubts": ["At the highest top in cell 1, the state in PBEsol has a moment of about 1 μB, but the structure was found with 3."]}, "run_times": ["further relaxations at one charge, in r²SCAN at the searches' cutoff, in our DFT code, 2 runs (106 atoms): 128 to 130 s each on one H100.", "a stretch of the search for hops, in r²SCAN at the searches' cutoff, in our DFT code, 5 runs (106 atoms): 957 to 3,426 s each on one H100.", "searches for saddles and their ends with a learned potential, and not DFT, 4 runs (106 atoms): 232 to 528 s each on one shared H100.", "saddles from proposed paths, in r²SCAN at the searches' cutoff, in our DFT code, 2 runs (106 atoms): 265 to 321 s each on one H100.", "single points in r²SCAN, with the search for lower states, in our DFT code, 9 runs (105 to 106 atoms): 63 to 1,507 s each on 8 vCPUs (AMD EPYC, AMD EPYC 9755).", "single points in r²SCAN, then r²SCAN+rVV10, then PBEsol, with the search for lower states, in our DFT code, 6 runs (106 atoms): 258 to 802 s each on 8 vCPUs (AMD EPYC 9755).", "single points in HSE06, then DD-PBE0, with the search for lower states, in our DFT code, 6 runs (106 atoms): 31 to 54 s each on one H100.", "relaxations of the film with the guest taken out, in r²SCAN at the searches' cutoff, in our DFT code, 3 runs (105 atoms): 194 to 597 s each on 4 vCPUs (AMD EPYC 9755, Intel Xeon).", "bands that could complete a lower chain, in r²SCAN at the searches' cutoff, in our DFT code, 2 runs (106 atoms): 31 to 80 s each on one H100."]}